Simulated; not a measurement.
{"formula": "Au2In", "space_group": "Cmc2_1", "property": "relaxed structure and formation energy", "method": {"name": "r²SCAN", "program": "dft", "known_error": "On alloys and other crystals with few anions or none in our tests, it missed measured formation enthalpies by 0.05 eV per atom and volumes by 1.5% on average. Its competing phases and elements may have used any of our builds. Put on one zero, their energies agreed within 0.13 meV per atom in nine of ten, but about one magnetic run in fifty ended in another state."}, "notes": ["A learned potential took the relaxation's first steps, and DFT finished it. No distortion of lower symmetry was looked for, except any that an order of spins or orbitals brings, so the crystal may be unstable against one.", "The values with spin–orbit coupling rest on a further run, with no atom moved. All the others leave it out.", "The hull is built from a list of measured and predicted phases of these elements, in the same method. Most of those were relaxed by a learned potential and then loosely by DFT, which in a few left the potential's cell as it was.", "In our tests the cohesive energies of 22 transition metals missed by 0.4 eV per atom on average, and a compound carries its elements' errors in proportion.", "The states at the Fermi level are averaged over about 0.1 eV.", "A label such as Au1 counts that element's sites, in the structure's order.", "The formation energy is relative to fcc Au and tetragonal In."], "values": {"formation_energy_eV_per_atom": -0.185, "energy_above_hull_meV_per_atom": 3, "cohesive_energy_eV_per_atom": 3.27, "band_gap_eV": 0.0, "states_at_fermi_level_per_eV_per_atom": 0.27, "unenhanced_sommerfeld_coefficient_mJ_per_K2_per_mol_of_atoms": 0.63, "density_g_per_cm3": 14.01, "volume_Å3_per_atom": 20.1, "magnetic_order": "none", "formation_energy_with_spin_orbit_eV_per_atom": -0.186, "band_gap_with_spin_orbit_eV": 0.0, "states_at_fermi_level_with_spin_orbit_per_eV_per_atom": 0.27, "dimensions_of_bonding": 3, "is_polar": true, "nearest_neighbours_Å": {"Au–In": 2.78}, "neighbours": {"Au1": "5 In (3 at 2.85 and 2 at 3.31 Å) and 5 Au (2 at 2.86, 2 at 2.88 and 1 at 3.22 Å)", "Au2": "4 In (1 at 2.78, 1 at 2.81 and 2 at 2.82 Å) and 5 Au (2 at 2.86, 2 at 2.88 and 1 at 3.22 Å)", "In": "9 Au (7 at 2.78 to 2.85 and 2 at 3.31 Å)"}, "shortest_distances_of_other_pairs_Å": {"In–In": 3.77}, "lowest_mixture_of_other_formulas": [{"formula": "Au10In3", "space_group": "P6_3/m", "share_of_atoms": 0.619, "formation_energy_eV_per_atom": -0.131, "structure_is_from": "the Materials Project"}, {"formula": "AuIn", "space_group": "Cmcm", "share_of_atoms": 0.381, "formation_energy_eV_per_atom": -0.28, "structure_is_from": "our own calculations"}], "energy_above_that_mixture_meV_per_atom": 3}, "structure": {"cell": {"a": 3.767, "b": 9.458, "c": 6.77}, "sites": [["Au", "4a", 0, 0.0693, 0], ["Au", "4a", 0, 0.3835, 0.1846], ["In", "4a", 0, 0.3274, 0.782]], "relaxed_in": "r²SCAN", "before_relaxation": {"source": "a calculated one from the Alexandria database", "space_group": "Cmc2_1", "cell": {"a": 3.505, "b": 9.491, "c": 7.354}, "sites": [["Au", "4a", 0, 0.0764, 0], ["Au", "4a", 0, 0.3709, 0.184], ["In", "4a", 0, 0.3455, 0.8064]]}}, "notes_on_the_results": {"notes": ["Another structure of this formula, one built by analogy with a form of Au₂Al, in space group I4/mmm, lies 8 meV per atom above the crystal.", "No lower state came from starting with parallel spins."]}, "run_times": {"relaxation_and_ground_state": ["The learned potential PET-MAD, first guess at the structure, which DFT may not use (6 atoms): 15 s on 4 vCPUs (AMD EPYC).", "r²SCAN single point, 5 runs (6 atoms): from 9 s (288 k-points, light settings) to 23 s (800 k-points) on 4 vCPUs (AMD EPYC), summing to 83 s.", "r²SCAN relaxation, 2 runs (6 atoms, 8 steps): 14 s (384 k-points) and 24 s (800 k-points) on 16 vCPUs (AMD EPYC).", "r²SCAN single point with band energies (6 atoms, 432 k-points, bands at 327 k-points): 19 s on 16 vCPUs (AMD EPYC).", "r²SCAN single point with density of states (6 atoms, 162 k-points, 1,296-point k-mesh for the density of states): 29 s on 4 vCPUs (AMD EPYC).", "r²SCAN+SOC single point with density of states (6 atoms, 162 k-points, 1,296-point k-mesh for the density of states): 25 s on 16 vCPUs (AMD EPYC).", "Together these used 30 vCPU-minutes."]}}